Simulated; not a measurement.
{"formula": "AgPb5Cl12", "space_group": "C2/m", "property": "band gap", "method": {"name": "HSE06, without phonons or spin–orbit coupling, but for the values that name the coupling", "program": "dft", "known_error": "We have no test on such magnets, and in our tests on 44 magnetic insulators of 3d metals HSE06 missed the measured gap by 0.7 eV on average."}, "notes": ["Whether the gap is direct is judged in the zone of the magnetic cell, which is twice as large as the crystal's primitive cell and folds its bands.", "That is with the moments along c, and is only an estimate, since a magnet's band edges may be other states in the two methods.", "The remaining notes are on the crystal's structure and ground state.", "r²SCAN+rVV10 can choose the wrong magnetic order, or give one to a crystal that really has none."], "caution": "The crystal's structure or ground state is in some doubt; see the notes after the results.", "values": {"band_gap_eV": 1.5, "gap_type": "indirect, but nearly direct", "least_direct_gap_eV": 1.51, "band_gap_with_spin_orbit_eV": 1.49, "sizes_of_the_largest_moments_within_atomic_spheres_μB": {"Ag": 0.41, "Cl": 0.12}}, "structure": {"cell": {"a": 7.568, "b": 12.819, "c": 11.305, "beta": 105.47}, "sites": [["Ag", "2a", 0, 0, 0], ["Pb", "2d", 0, 0.5, 0.5], ["Pb", "4g", 0, 0.3402, 0], ["Pb", "4h", 0, 0.1661, 0.5], ["Cl", "4i", 0.1182, 0, 0.3677], ["Cl", "4i", 0.2987, 0, 0.8613], ["Cl", "8j", 0.1136, 0.3308, 0.3617], ["Cl", "8j", 0.201, 0.1395, 0.1171]], "relaxed_in": "r²SCAN+rVV10", "starting_structure": "a calculated one from the Alexandria database"}, "ground_state": {"method": "r²SCAN+rVV10", "program": "dft", "energy_above_hull_meV_per_atom": 90, "band_gap_eV": 0.66, "band_gap_with_spin_orbit_eV": 0.66, "magnetic_order": "antiferromagnetic", "kind_of_order_is_decided_in_this_method": false}, "notes_on_the_results": {"notes": ["The gap with spin–orbit coupling is HSE06's, less the 0.01 eV that the coupling takes from the gap in r²SCAN+rVV10 on this structure.", "The coupling changes the ground state's gap by at most a third, and on average narrows its direct gaps by under a third of the least one, so the bands are taken not to be inverted by it.", "The remaining notes are on the crystal's structure and ground state.", "The crystal's relaxation moved far from the starting structure.", "The magnetic order is undecided, since the lowest states are too close to rank with confidence. The spins lie 7.4 Å or more apart and hardly couple, so they would be paramagnetic at all but the lowest temperatures.", "The gap depends on the order: in r²SCAN+rVV10 and on the same k-points, another state, with a net moment of 1.0 μB per formula unit, has a gap that is 0.08 eV narrower.", "The ground state's band edges weren't searched for again with spin–orbit coupling, so its gap with that may be too wide."]}, "run_times": {"this_property": ["HSE06 single point with band energies (36 atoms, 6 k-points, bands at 7 k-points, spin-polarised): 56 s on 32 vCPUs (AMD EPYC)."]}}